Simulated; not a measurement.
{"formula": "Tl2Cu2Hf3Se8", "space_group": "C2/m", "property": "electric field gradients and quadrupole couplings", "method": {"name": "r²SCAN+rVV10", "program": "dft", "known_error": "In our tests on 74 crystals, 83 quadrupole couplings of various elements lay typically 10% from the measured ones, and within 25% four times in five, though small ones can be far off."}, "notes": ["The gradients are for atoms at rest. Vzz is the tensor's principal value of largest size. A coupling is the size of eQVzz/h, for the isotope's tabulated quadrupole moment Q (Stone, IAEA, INDC(NDS)-0833, 2021). A site's number counts its element's sites in the structure's order.", "Spin–orbit coupling is left out, which can move the gradients at and beside Tl and Hf. In our tests it moved some heavy elements' by next to nothing, and Bi's in Bi₂Se₃ by over half.", "We haven't compared a gradient at Tl with measurement, so the known error doesn't cover it.", "The remaining notes are on the crystal's structure and ground state.", "r²SCAN+rVV10 puts Cu's and Ag's filled d levels too high, so such a compound's gap is typically 0.6 to 1.1 eV too narrow, and can close."], "caution": "Some of these results are doubtful; see the notes after them.", "structure": {"cell": {"a": 14.462, "b": 3.8, "c": 14.325, "beta": 113.88}, "sites": [["Tl", "4i", 0.1676, 0, 0.8009], ["Cu", "4i", 0.4586, 0, 0.8025], ["Hf", "2a", 0, 0, 0], ["Hf", "4i", 0.1562, 0, 0.3802], ["Se", "4i", 0.1448, 0, 0.1901], ["Se", "4i", 0.2003, 0, 0.5807], ["Se", "4i", 0.3906, 0, 0.041], ["Se", "4i", 0.4814, 0, 0.6452]], "relaxed_in": "r²SCAN+rVV10", "starting_structure": "a calculated one from the Materials Project"}, "values": {"sites": {"Tl": {"Vzz_1e21_V_per_m2": -3.79, "asymmetry": 0.37}, "Cu": {"Vzz_1e21_V_per_m2": -0.56, "asymmetry": 0.83, "Vzz_axis": "at 63° to its shortest bond (to Se)", "isotope": "63Cu", "quadrupole_coupling_size_MHz": 2.96, "highest_NQR_line_MHz": 1.64}, "Hf1": {"Vzz_1e21_V_per_m2": 7.32, "asymmetry": 0.81, "isotope": "177Hf", "quadrupole_coupling_size_MHz": 596, "highest_NQR_line_MHz": 119}, "Hf2": {"Vzz_1e21_V_per_m2": -4.72, "asymmetry": 0.72, "isotope": "177Hf", "quadrupole_coupling_size_MHz": 385, "highest_NQR_line_MHz": 77.9}, "Se1": {"Vzz_1e21_V_per_m2": -3.96, "asymmetry": 0.11}, "Se2": {"Vzz_1e21_V_per_m2": -0.41, "asymmetry": 0.1}, "Se3": {"Vzz_1e21_V_per_m2": 6.01, "asymmetry": 0.1}, "Se4": {"Vzz_1e21_V_per_m2": 9.32, "asymmetry": 0.01}}}, "ground_state": {"method": "r²SCAN+rVV10", "program": "dft", "energy_above_hull_meV_per_atom": 0, "magnetic_order": "none"}, "notes_on_the_results": {"notes": ["By Löwdin's projections, Cu's d orbitals hold 9.74 electrons, and dxy + dx²−y² − (dxz + dyz)/2 − dz² is −0.02, with z along the axis of Vzz. These counts move charge from anions to cations, so they compare only between sites with like neighbours, and to about 0.03 electron. A positive imbalance makes Vzz more positive, but uneven p orbitals, which aren't counted, often outweigh it.", "Where the asymmetry is near 1, Vzz's sign and axis say little."]}, "run_times": {"this_property": ["r²SCAN+rVV10 single point with electric field gradients (15 atoms, 120 k-points): 20 s on 16 vCPUs (AMD EPYC).", "r²SCAN+rVV10 single point (15 atoms, 120 k-points): 27 s on 16 vCPUs (AMD EPYC).", "Together these used 13 vCPU-minutes."]}}